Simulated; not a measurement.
{"formula": "CsNaHfBr6", "space_group": "P-31c", "property": "refractive index and optical absorption", "method": {"name": "r²SCAN+rVV10 by independent particles, moved to HSE06's gap, without excitons, local fields, phonons or spin–orbit coupling", "program": "dft", "known_error": "In our tests on 54 crystals with direct gaps over 1.2 eV, it missed the refractive index measured below the gap by 3% on average, while Abbe numbers were about a quarter too high, and absorption near the edge was often only half the measured."}, "notes": ["The onsets rest on HSE06's gap, which is too narrow in such halides, and leave out excitons, which lower a real edge and so take back part of that error. In our tests on five, that gap lay from 1.5 eV under the measured edge of absorption to 0.3 above it.", "The remaining notes are on the crystal's structure and ground state.", "The gap of a halide in r²SCAN+rVV10 is typically 25 to 35% too narrow, by our tests.", "With spin–orbit coupling a gap in r²SCAN+rVV10 is usually too narrow, so it needn't be nearer the real one than the gap without."], "caution": "Some of these results are doubtful; see the notes after them.", "structure": {"cell": {"a": 7.206, "c": 15.67}, "sites": [["Cs", "2b", 0, 0, 0], ["Na", "2c", "1/3", "2/3", 0.25], ["Hf", "2d", "2/3", "1/3", 0.25], ["Br", "12i", 0.0306, 0.3807, 0.6526]], "relaxed_in": "r²SCAN+rVV10", "starting_structure": "a calculated one from the Alexandria database"}, "values": {"refractive_index_at_long_wavelengths": 1.74, "electronic_permittivity": 3.02, "refractive_index_at_589_nm": 1.78, "birefringence_at_long_wavelengths": 0.003, "birefringence_at_589_nm": 0.003, "abbe_number": 23, "onset_of_direct_absorption_at_1_per_μm_eV": 4.75, "onset_above_band_gap_eV": 0.03, "onset_of_direct_absorption_at_10_per_μm_eV": 4.84, "direct_absorption_at_589_nm_per_μm": 0, "efficiency_of_an_ideal_solar_cell_0.5_μm_thick_by_direct_absorption_percent": 0.0}, "ground_state": {"method": "r²SCAN+rVV10", "program": "dft", "energy_above_hull_meV_per_atom": 65, "magnetic_order": "none"}, "notes_on_the_results": {"notes": ["Every transition is moved up by 0.80 eV, which makes the least direct gap 4.72 eV, as in HSE06. That is also its band gap.", "The transition across r²SCAN+rVV10's least direct gap, at M, is weak: its Kane energy 2|p|²/m is 0.06 eV, as a mean over polarisations (0.08 across c and 0.00 along c). That is summed over the 2 transitions within about 0.03 eV of the lowest. The first transition at that point whose mean Kane energy is 1 eV or more lies 0.30 eV higher.", "The polarisations' onsets lie close together: their spread, from where one reaches 1 per μm to where all do, is 0.04 eV.", "Up to 12 eV, the mean ε₂, smoothed by 0.1 eV, has peaks of 6.1 at 5.4 eV, 2.9 at 7.3 eV, 4.6 at 8.9 eV and 3.1 at 11.4 eV.", "Spin–orbit coupling, which is left out, narrows the least direct gap by 0.16 eV, and may move the onsets by as much."]}, "run_times": {"this_property": ["HSE06 single point with band energies (18 atoms, 12 k-points, bands at 2 k-points): 58 s on 16 vCPUs (Intel Xeon).", "r²SCAN+rVV10 single point with independent-particle optics (18 atoms, 32 k-points, 214 bands, k·p interpolation between the k-points): 1.7 min on 4 vCPUs (Intel Xeon).", "r²SCAN+rVV10 single point with independent-particle optics (18 atoms, 32 k-points, 1 k-point for the optics, 64 empty bands): 98 s on 4 vCPUs (Intel Xeon).", "Together these used 29 vCPU-minutes."]}}